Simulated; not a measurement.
{"formula": "AlO(OH)", "space_group": "Pnma", "property": "vacancy", "of": {"defect": "H vacancy", "charge": 0}, "method": {"name": "r²SCAN supercell, relaxed in a fixed cell", "program": "dft", "known_error": "In 25 pure metals the vacancy's energy was 0.3 eV from the measured one on average and up to 1.1 eV off, and five vacancies other than O's in compounds with a gap were 0.2 to 1.1 eV too low; no alloy or metallic compound was checked, and of magnetic compounds only two oxides, whose O vacancies were 0.3 and 0.9 eV too high."}, "notes": ["It is in a supercell of 128 atoms that repeats every 10.5 Å.", "In the compound the chemical potential of H is at most its element's, and wherever it is lower, the vacancy costs less by as much.", "Only the neutral defect was calculated, though in a crystal with a gap a charged one may cost less.", "The remaining notes are on the crystal's structure and ground state.", "The gap in r²SCAN is typically 20 to 30% too narrow, by our tests."], "values": {"formation_energy_with_its_atom_put_in_its_element_eV": 3.1, "the_same_with_no_atom_moved_eV": 3.18, "element_as": "H₂ molecules", "change_of_net_moment_muB": 1.0}, "structure": {"cell": {"a": 9.417, "b": 2.843, "c": 4.398}, "sites": [["Al", "4c", 0.1443, 0.25, 0.0466], ["O", "4c", 0.3014, 0.25, 0.7901], ["O", "4c", 0.4462, 0.25, 0.3035], ["H", "4c", 0.4114, 0.25, 0.0899]], "relaxed_in": "r²SCAN", "starting_structure": "a measured one from the Crystallography Open Database"}, "ground_state": {"method": "r²SCAN", "program": "dft", "energy_above_hull_meV_per_atom": 0, "magnetic_order": "none"}, "notes_on_the_results": {"notes": ["Relaxing moves the nearest atom, O, by 0.06 Å outwards.", "The crystal's gap in r²SCAN is 6.58 eV, and the vacancy leaves 1.0 empty states in it, about 0.8 eV above the valence band.", "A learned potential (PET-OMat) gave DFT its first guess, and found no other low minimum by pushing the atoms around this vacancy."]}, "run_times": {"this_property": ["The learned potential PET-OMat, relaxations of a supercell with a vacancy (127 atoms, 1 defect position): 1.8 min on 16 vCPUs (AMD EPYC).", "r²SCAN relaxation in a fixed cell, 3 runs (9 k-points): from 26 s (128 atoms, 4 steps) to 54 s (127 atoms, spin-polarised, 7 steps) on 16 vCPUs (AMD EPYC), summing to 1.8 min.", "r²SCAN single point, 4 runs (127 atoms, spin-polarised): from 30 s (9 k-points) to 74 s (3×3×3 k-mesh) on 16 vCPUs (AMD EPYC), summing to 2.9 min.", "r²SCAN single point, 2 runs (16 atoms): 7 s (72 k-points) and 9 s (216 k-points) on 4 vCPUs (AMD EPYC).", "Together these used 1.7 vCPU-hours.", "Its runs, timed or not, include those on the perfect crystal, but not any shared ones behind its element's energy."]}}